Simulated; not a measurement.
{"formula": "Ba2V4Te3O18", "space_group": "C2/c", "property": "the band gap as a Kohn–Sham gap plus an explicit derivative discontinuity", "method": {"name": "the GLLB-SC potential, starting from the crystal as relaxed in r²SCAN", "program": "GPAW 26.7.0", "run_in": "GLLB-SC", "in_general": "Kuisma and colleagues' potential (2010) models exact exchange, and jumps when an electron is added. It runs self-consistently on the ground state's structure, in any antiferromagnetic order, without spin–orbit coupling. Against measured gaps (Tran and Blaha's list, 2017), at measured cells, ours err by 0.35 eV without bias for 29 common s–p semiconductors. They average 0.8 eV too high for 19 wide-gap insulators, and 0.9 too low for four copper(I) compounds. GPAW gives the levels and the discontinuity, and our own scripts find the band edges. Any check in JDFTx uses pseudopotentials from an atomic solver of our own, since it can't read GPAW's files."}, "structure": {"cell": {"a": 19.897, "b": 5.672, "c": 14.824, "beta": 99.09}, "sites": [["Ba", "8f", 0.1648, 0.0761, 0.2937], ["V", "8f", 0.0169, 0.1014, 0.101], ["V", "8f", 0.2264, 0.0269, 0.0881], ["Te", "4e", 0, 0.635, 0.25], ["Te", "8f", 0.1102, 0.3965, 0.9681], ["O", "8f", 0.0264, 0.1814, 0.9822], ["O", "8f", 0.0442, 0.1438, 0.6848], ["O", "8f", 0.054, 0.2205, 0.3764], ["O", "8f", 0.0793, 0.278, 0.1483], ["O", "8f", 0.0909, 0.3157, 0.843], ["O", "8f", 0.167, 0.1209, 0.9872], ["O", "8f", 0.1962, 0.1863, 0.6443], ["O", "8f", 0.1942, 0.4258, 0.4359], ["O", "8f", 0.2371, 0.252, 0.1593]], "relaxed_in": "r²SCAN", "starting_structure": "a measured one from the Crystallography Open Database"}, "values": {"band_gap_in_GLLB-SC_in_eV": 4.26, "excess_of_the_least_direct_gap_over_the_band_gap_in_GLLB-SC_in_eV": 0.03}, "notes_on_the_results": {"notes": ["Band gap in GLLB-SC, by GPAW, on the structure that r²SCAN gave: 4.26 eV, indirect, from the zone-boundary point k = (0.5, 0.5, 0) to Γ. The least direct gap is 4.29 eV, at the zone-boundary point k = (0.5, 0.5, 0). Here k is in the reciprocal axes of the conventional cell.", "The Kohn–Sham levels lie 3.33 eV apart, and the derivative discontinuity raises the empty ones by 0.93 eV.", "Band gap in r²SCAN itself, by our DFT code in the ground state: 3.20 eV, indirect, from the zone-boundary point k = (0.5, 0.5, 0) to a point near k = (0, 0.14, 0)."]}, "run_times": {"this_calculation": ["GPAW, GLLB-SC ground state and band-edge search (54 atoms, 15 k-points): 2.5 h on 16 vCPUs (Intel Xeon)."]}}